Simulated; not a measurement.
{"formula": "Sr(NO3)2", "space_group": "Pa-3", "property": "spin–orbit splittings at the band edges", "method": {"name": "r²SCAN with spin–orbit coupling", "program": "dft", "known_error": "In our tests on 11 semiconductors with no atom heavier than tellurium, r²SCAN's split-off energies were typically 5% under the measured ones (in Carrier and Wei, arXiv:cond-mat/0403409), while its gaps are usually too narrow, and its spin splittings have had only one test against measurement (Sakano et al., arXiv:1205.3005)."}, "notes": ["The bands, and so the gap, were made self-consistent with spin–orbit coupling, with no atom moved.", "The crystal has an inversion, which with time reversal keeps every level twofold, so no band's spins are split.", "The remaining notes are on the crystal's structure and ground state.", "The gap in r²SCAN is typically 20 to 30% too narrow, by our tests."], "structure": {"cell": {"a": 7.767}, "sites": [["Sr", "4a", 0, 0, 0], ["N", "8c", 0.3412, 0.3412, 0.3412], ["O", "24d", 0.0273, 0.7296, 0.7806]], "relaxed_in": "r²SCAN", "starting_structure": "a measured one from the Crystallography Open Database"}, "values": {"r²SCAN_gap_without_the_coupling_eV": 4.4, "r²SCAN_gap_with_the_coupling_eV": 4.39, "valence_top_at": "Γ", "conduction_bottom_at": "Γ", "valence_spin_splitting_meV": 0, "valence_spin_splitting_coefficient_α_eV_Å": 0, "conduction_spin_splitting_meV": 0, "conduction_spin_splitting_coefficient_α_eV_Å": 0}, "ground_state": {"method": "r²SCAN", "program": "dft", "energy_above_hull_meV_per_atom": 0, "magnetic_order": "none"}, "notes_on_the_results": {"notes": ["Without the coupling, the valence edge at Γ is a threefold level. With it, the second pair of levels there lies under 1 meV lower than the first, and the third 9.2 meV lower. The closest fit to one threefold level has a split-off energy of 9.2 meV. That doesn't count as a value, since without the coupling another level lies only 99 meV beyond it, and may be among those pairs.", "Without the coupling, the conduction edge at Γ is a threefold level. With it, the second pair of levels there lies under 1 meV higher than the first, and the third under 1 meV higher. The closest fit to one threefold level has a split-off energy of under 1 meV. That doesn't count as a value, since without the coupling another level lies only 154 meV beyond it, and may be among those pairs."]}, "run_times": {"this_property": ["r²SCAN+SOC single point with band energies (36 atoms, 3×3×3 k-mesh, with a search for the band edges over many further k-points): 24 s on 16 vCPUs (AMD EPYC)."]}}